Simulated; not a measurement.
{"formula": "K3DyOs2O9", "space_group": "P-3m1", "property": "Bader charges", "method": {"name": "r²SCAN, with Bader's analysis of the density", "program": "our DFT code", "known_error": "In our tests on ten compounds of lanthanides with 4f in the core, our DFT code's charge on the lanthanide was 0.03 to 0.08 e higher than VASP's, and no other element's differed by more."}, "notes": ["Sites are numbered by element in the order of the structure's list, and are given only where an element's atoms differ by 0.05 e or more.", "A Bader charge is not an oxidation state: in a salt it's usually smaller, and in an alloy it also counts how the atoms share the space.", "Our own script averages the atoms' charges, and gives any maximum of the density on a bond between two like atoms of a non-metal or metalloid to those atoms.", "Electrons between the atoms, as in an electride, count as an atom's unless the density has a maximum there.", "The values leave out spin–orbit coupling.", "The remaining notes are on the crystal's structure and ground state.", "Dy is calculated as trivalent, with its 4f electrons held in the core, so their moment and levels are left out. Its PAW file is pslibrary's, regenerated with an added f projector that was set by agreement with VASP.", "Without a U, r²SCAN can turn an insulating oxide or halide with moments into a metal.", "The ground state's values with spin–orbit coupling are our DFT code's without it, plus the changes that VASP finds in r²SCAN, since our DFT code can't add it with our PAW files that hold 4f electrons in the core.", "r²SCAN can give a metal moments that are too large, or that the real one lacks, and can choose the wrong order."], "caution": "The crystal's structure or ground state is in some doubt; see the notes after the results.", "structure": {"cell": {"a": 5.669, "c": 7.033}, "sites": [["K", "1a", 0, 0, 0], ["K", "2d", "1/3", "2/3", 0.3355], ["Dy", "1b", 0, 0, 0.5], ["Os", "2d", "1/3", "2/3", 0.8467], ["O", "3e", 0.5, 0, 0], ["O", "6i", 0.1789, 0.8211, 0.6918]], "relaxed_in": "r²SCAN", "starting_structure": "a calculated one from the Alexandria database"}, "values": {"mean_charges_e": {"K": 0.85, "Dy": 2.18, "Os": 2.56, "O": -1.09}, "charges_of_unlike_sites_e": {"O1": -1.05, "O2": -1.11}, "mean_basin_volumes_Å3": {"K": 16.1, "Dy": 13.0, "Os": 10.0, "O": 12.7}}, "ground_state": {"method": "r²SCAN", "program": "our DFT code", "energy_above_hull_meV_per_atom": 0, "magnetic_order_without_4f_moments": "antiferromagnetic", "kind_of_order_is_decided_in_this_method": false}, "notes_on_the_results": {"notes": ["The remaining notes are on the crystal's structure and ground state.", "The magnetic order is undecided, since the lowest states are too close to rank with confidence."]}, "run_times": {"this_property": ["Our DFT code, r²SCAN single point with Bader charges (30 atoms, 243 k-points, spin-polarised): 23 s on 16 vCPUs (AMD EPYC)."]}}